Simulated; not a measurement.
{"formula": "Ag3Sn", "space_group": "Pmmn", "property": "surface energy and work function", "of": {"face": "(0 1 0)", "termination": "half a plane of AgSn, with 2 Ag at 1.50 Å beneath it as cut"}, "method": {"name": "r²SCAN on a slab", "program": "dft", "known_error": "In our r²SCAN tests, work functions were 0.2 eV too low on average and up to 0.7 (37 faces of 16 crystals), and five elements' mean surface energies within 21% of measurement; compounds' are untested."}, "notes": ["The surface stress is rough: in our test on one face of a metal, it went from 0.8 to 1.9 N/m with the mesh and the thickness.", "The cut leaves half of one plane on each side, and a face that ends in a whole plane can have very different values.", "The cut breaks 23.9 Ag–Ag (2.96 to 3.06 Å) and 23.9 Ag–Sn (2.97 to 3.04 Å) bonds per nm², for the two new faces together.", "The slab is bare and stoichiometric. A learned potential (PET-OMat) chose its cut and starting positions, from which r²SCAN relaxed it. A reconstruction may have been missed, and no other thickness was tried.", "The values leave out spin–orbit coupling.", "The remaining notes are on the crystal's structure and ground state.", "r²SCAN puts grey tin, the reference for Sn, about 0.1 eV per atom too far below white tin, the metal (against the real difference in Mehl et al., arXiv:2010.07168). So a metal's formation energy can be about 0.1 eV too high for each Sn atom, as our fit to measured intermetallics also finds, with a wide scatter. That changes its energy above the hull only where elemental Sn is a competing phase."], "values": {"surface_energy_J_per_m2": 0.82, "work_function_eV": 4.31, "tensile_surface_stress_averaged_over_directions_N_per_m": 0.8, "outer_atoms_move_out_from_slab_middle_A": {"Ag": -0.23, "Sn": -0.05}}, "structure": {"origin_choice": 2, "cell": {"a": 4.802, "b": 6.005, "c": 5.22}, "sites": [["Ag", "2a", 0.25, 0.25, 0.1736], ["Ag", "4e", 0.25, 0.0004, 0.6623], ["Sn", "2b", 0.25, 0.75, 0.1676]], "relaxed_in": "r²SCAN", "starting_structure": "a measured one from the Crystallography Open Database", "slab": {"atoms": 48, "thickness_A": 18.0, "surface_cell": {"a": 4.8, "b": 10.44, "gamma": 90.0}}}, "ground_state": {"method": "r²SCAN", "program": "dft", "energy_above_hull_meV_per_atom": 19, "magnetic_order": "none"}, "notes_on_the_results": {"notes": ["Another cut of this face gives 0.82 J/m², as the mean of its two sides.", "Another cut of this face gives 0.8 J/m²."]}, "run_times": {"this_property": ["The learned potential PET-OMat, first guess at the structure, which DFT may not use (8 atoms): 10 s on 4 vCPUs (AMD EPYC).", "The learned potential PET-OMat, screening and relaxations of candidate slabs, 3 runs (at most 112 atoms): from 12 s (1 face) to 87 s (12 faces) on 16 vCPUs (AMD EPYC), summing to 2.2 min.", "r²SCAN relaxation in a fixed cell, 6 runs (cell with vacuum): from 1.8 min (24 atoms, 42 k-points, 3 steps) to 34 min (48 atoms, 32 k-points, 4 steps) on 16 vCPUs, summing to 51 min.", "r²SCAN single point, 10 runs: from 9 s (8 atoms, 1,386 k-points) to 13 min (48 atoms, 72 k-points, cell with vacuum) on 16 vCPUs, summing to 28 min.", "Together these used 22 vCPU-hours.", "These runs were for 6 cuts of its faces together."]}}